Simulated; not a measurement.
{"what": "Modifying a surface, as before an etch: added HF, on a rearranged form of amorphous Al₂O₃ with OH", "coverage": "4 HF molecules in the cell, which is 3.6 per nm²", "series": "The coverage changes, through 1, 2, 4, 6 and 8 in the cell.", "method": "Plane-wave PAW DFT in our DFT code, with a smooth cutoff centred on 570 eV, a Γ-centred 2×2 mesh, a dipole correction, and Gaussian smearing of 0.02 eV, extrapolated to zero. Slabs and gases were relaxed in r²SCAN+rVV10. RPBE, rev-vdW-DF2 and HSE06 are single points on the r²SCAN+rVV10 structures and lattice, and of those only rev-vdW-DF2 has dispersion. The cell keeps the untreated lattice, so a modified layer can be strained. Energies have no zero-point, thermal or spin–orbit terms, and none is a barrier. Each slab's energy had a search for lower electronic states, spin-polarised ones included (a lighter one in HSE06). Each gas is the lowest of a few shapes, in each functional's own lowest spin, which needn't be the measured ground state.", "starting_surface": "Al₃₆H₁₄O₆₁, over 110.9 Å². The slab was cut from a glass that the learned potential PET-MAD-S 1.6 quenched from the melt, and that r²SCAN+rVV10 relaxed to zero stress. Its lower part is held, and carries three split water molecules. That potential placed the water, and annealed the slab, and r²SCAN+rVV10 then chose among several forms. This is one patch of 1.1 nm² of one glass, whose sites differ from each other and from other patches'. All that, and any count in its name, describes the surface as it was first made. A further search with nothing added, on learned potentials and then in DFT, found a rearranged form, which is the start here. Its energy against the first, in eV a cell, is -0.96 in r²SCAN+rVV10, -0.97 in RPBE and -1.06 in rev-vdW-DF2. Back bonds broken: 7 Al–O. New ones: 8 Al–O. It has 2 fewer OH and 1 more H₂O. Some H has gone into the slab, down to 3.5 Å under the first form's top cation. Atoms other than H, N, O, S and halogens that lie over 1.2 Å from the first places that they best match: 1 Al (up to 1.3 Å). A real surface needn't have this form.", "search": "Basin hopping with short anneals, on the learned potentials PET-MAD-XS and PET-MAD-S (1.6), which have no spin, tried 5,718 structures, with the added atoms on the surface, in its bonds and beneath it. From the lowest, 400 more were tried on another learned potential. The lowest from a search that began on the surface as it was first made was a start and a candidate too. The lowest structures at a neighbouring coverage (after a further search) and with other added elements were also tried here, first on a learned potential. The structure shown was missed by this coverage's own search, and found by a further search from a neighbouring coverage's lowest. The surface's own atoms could move, but none was added or lost. A structure didn't count if a molecule had come off (but for a hydride that hydrogen bonds hold), if two like added atoms had bonded, if one lay among the held atoms, or if it stood over 6 Å above the starting top. DFT calculated 24 of them and relaxed 19, with PET-MAD-S choosing the optimiser's steps. The lowest in this cell needn't be the real surface's form, nor one that it can reach.", "known_errors": "This surface's values haven't been checked against measurements. On elemental metals, r²SCAN+rVV10 overbound 14 measured adatoms by a mean 12% of their bonds (0.41 eV), and RPBE erred by 5%. Against nine measured enthalpies of reactions among main-group gases, the bare electronic energies were off by a mean 2% (0.16 eV) in r²SCAN+rVV10, 8% in RPBE, 5% in rev-vdW-DF2 and 2% in HSE06. Against four of tungsten's fluorides, which also lack spin–orbit coupling, r²SCAN+rVV10 overbound by a mean 7% (0.9 eV). Removal energies haven't been checked against measurements, and aren't etch rates. They can jump by several eV between coverages, with how well the hole heals. Of about 1,600 whose remaining atoms another calculation also reached, a fifth were over 10% lower with the rest in its lowest known form. RPBE's removal energies can be far below the others'. In one test each on Si, TiN and HfO₂, relaxing the slabs in RPBE at its own volume raised them by 1, 5 and 19% (up to 0.65 eV), which closed under a fifth of that difference. A second search, twice as hard and from another seed, ended over 0.05 eV a cell above or below the first in 3 of 78 plain overlayers, and in 33 of 76 rebuilt layers. Those 33 differed by a median 3% of the mean reaction energy (0.04 eV), and four by over 10%. On the same structures and one k-point, VASP differed from our DFT code by a mean 0.7% in both 173 reaction energies (0.01 eV) and 100 removal energies (0.03 eV). Lower structures can still have been missed. A rebuilt layer's shift of levels depends on the structure that its search ended in, which all the methods share. In 76 such layers a second search moved it by a mean 22% (0.24 eV) in r²SCAN+rVV10, and by up to 2 eV, with a change of sign. It moved 78 plain overlayers' shifts by a mean 4%, and seven of those by 0.05 to 0.5 eV.", "lowest_structure_in_r²SCAN+rVV10": "Back bonds broken in the cell: 6. Added atoms that lie beneath a neighbour, other than H on N, O or a halogen: 0. Atoms other than H, N, O, S and halogens that lie over 1.2 Å from the starting places that they best match: 3 Al (up to 1.8 Å). Still whole: 0 of the 4 HF. New bonds among the surface's own atoms: 2 Al–O. New bonds to the starting surface's terminal groups aren't counted, though those can take part.", "reaction_energies_eV (negative is downhill)": [{"reaction": "HF(g) → HF(surface, split or whole)", "mean_from_the_starting_surface": {"r²SCAN+rVV10": -1.57, "RPBE": -1.04, "rev-vdW-DF2": -1.38, "HSE06": -1.35}, "methods_on_its_sign": "they agree", "mean_from_2_to_4_in_the_cell": {"r²SCAN+rVV10": -1.49, "RPBE": -0.97, "rev-vdW-DF2": -1.32, "HSE06": -1.27}}], "taking_off_an_atom": {"about": "The energy to take one atom of the surface into the gas, alone or with ligands from within 5 Å. PET-MAD-S ranked up to 12 unlike atoms that have enough within that reach, mostly with only their own and the nearest others, and DFT relaxed what the easiest of those left behind. That had no further search, so each value is an upper bound on its reaction's energy in this cell. A lone atom was taken from a modified site. Bonds and moves are net changes, since a like atom can drop into the hole. Only these products were tried.", "from_this_surface": [{"leaves_as": "AlF₃(g)", "its_unpaired_electrons_in_r²SCAN+rVV10": 0, "energy_eV": {"r²SCAN+rVV10": 4.53, "RPBE": 2.85, "rev-vdW-DF2": 3.86, "HSE06": 3.9}, "methods_on_the_sign": "they agree", "bonds_cut": {"Al–O": 4, "Al–F": 4}, "net_bonds_gained_by_the_rest": {"Al–O": 4}, "its_ligands": "It had none of its 3 ligands, and took 3 from other atoms.", "atoms_tried": 7, "largest_move_of_the_rest_Å": 3.02}, {"leaves_as": "H₂O(g)", "its_unpaired_electrons_in_r²SCAN+rVV10": 0, "energy_eV": {"r²SCAN+rVV10": 1.32, "RPBE": 0.5, "rev-vdW-DF2": 1.13, "HSE06": 0.94}, "methods_on_the_sign": "they agree", "bonds_cut": {"Al–O": 1}, "its_ligands": "It had 2 of its 2 ligands already.", "atoms_tried": 12, "largest_move_of_the_rest_Å": 0.18, "with_the_rest_in_its_lowest_known_form": {"about": "Another calculation reached a lower structure of the remaining atoms, by taking H₂O off the surface with added HF (4 in the cell), in another structure of that surface. Getting there from this one may take several hops, which weren't calculated.", "energy_eV": {"r²SCAN+rVV10": 1.01, "RPBE": 0.33, "rev-vdW-DF2": 0.83, "HSE06": 0.78}}}]}, "the_modified_layer": {"about": "All in r²SCAN+rVV10, as means over each group. For the surface's own atoms, two numbers are the values before and after the modification. Bonds are judged by distance. A back bond joins two of the starting surface's atoms, other than H and terminal groups, and counts as broken once it's 25% longer or another atom has gone into it. ICOHP (more negative for a stronger covalent bond, and not a bond energy) and the bond order ICOBI come from our DFT code's own, still provisional projection, and compare only between bonds of the same elements. Bader's charges are left out where their basins are in doubt. Löwdin's depend on the projection, and show only trends.", "added_atoms": [{"atoms": "3 F, bonded to 1 Al", "height_over_those_Å": 1.46, "Bader_charge_e": -0.88, "Löwdin_charge_e": -0.55, "F–Al": {"length_Å": 1.704, "range_Å": [1.68, 1.74], "ICOHP_eV": -7.05, "ICOBI": 0.55}}, {"atoms": "1 F, bonded to 2 Al", "height_over_those_Å": -0.22, "Bader_charge_e": -0.9, "Löwdin_charge_e": -0.48, "F–Al": {"length_Å": 1.94, "range_Å": [1.8, 2.08], "ICOHP_eV": -4.2, "ICOBI": 0.31}}, {"atoms": "4 H, bonded to 1 O", "height_over_those_Å": 0.58, "Bader_charge_e": 0.62, "Löwdin_charge_e": 0.4, "H–O": {"length_Å": 0.966, "ICOHP_eV": -9.6, "ICOBI": 0.77}}], "lowest_and_highest_added_atom_over_the_starting_top_Å": [-4.79, -0.43], "mean_distance_to_the_nearest_like_added_atom_Å": {"F": 3.23, "H": 3.66}, "the_surface's_atoms": [{"atoms": "1 Al, bonded to 1 F of the added atoms", "rise_Å": 1.17, "Bader_charge_e": [2.59, 2.59], "change_of_Löwdin_charge_e": 0.09, "back_bonds_an_atom": {"before": 5.0, "kept": 3.0, "broken": 2.0}, "kept_back_bonds": {"to": "O", "length_Å": [1.914, 1.783], "ICOHP_eV": [-4.71, -5.78], "ICOBI": [0.441, 0.545]}}, {"atoms": "2 Al, bonded to 2 F of the added atoms", "rise_Å": 0.47, "Bader_charge_e": [2.58, 2.61], "change_of_Löwdin_charge_e": 0.05, "back_bonds_an_atom": {"before": 3.5, "kept": 2.0, "broken": 1.5, "new": {"O": 0.5}}, "kept_back_bonds": {"to": "O", "length_Å": [1.777, 1.809], "ICOHP_eV": [-6.08, -5.74], "ICOBI": [0.572, 0.526]}}, {"atoms": "4 O, bonded to 1 H of the added atoms", "rise_Å": 0.13, "Bader_charge_e": [-1.71, -1.49], "change_of_Löwdin_charge_e": 0.11, "back_bonds_an_atom": {"before": 2.8, "kept": 1.5, "broken": 1.2, "new": {"Al": 0.2}}, "kept_back_bonds": {"to": "Al", "length_Å": [1.868, 1.816], "ICOHP_eV": [-5.53, -5.73], "ICOBI": [0.513, 0.509]}}], "broken_back_bonds_in_the_cell": 6}, "levels_eV": {"about": "The edges are the highest filled and lowest empty levels on the mesh, from the vacuum over the top face. The whole slab's are often states of its untreated back, so the upper half's take only levels with a third or more of their weight above about the starting slab's middle, and can jump by 1 eV or more as a level crosses that share. They are a thin slab's, which may be surface states, and aren't the bulk's ionisation energy or electron affinity.", "edges": {"r²SCAN+rVV10": {"before": {"whole_slab": [-5.89, -1.68], "upper_half": [-5.89, -1.68]}, "after": {"whole_slab": [-6.97, -2.37], "upper_half": [-7.18, -2.37]}}, "HSE06": {"before": {"whole_slab": [-6.72, -1.47], "upper_half": [-6.72, -1.47]}, "after": {"whole_slab": [-7.81, -2.15], "upper_half": [-8.02, -2.15]}}}, "rise_of_the_vacuum_level_over_the_held_atoms'_potential": {"r²SCAN+rVV10": 0.85, "RPBE": 0.84, "rev-vdW-DF2": 0.81, "HSE06": 0.88}}, "other_structures": {"others_that_r²SCAN+rVV10_relaxed_to_within_0.01_to_0.2_eV_a_cell": 6, "some_with_other_sites_or_bonds (which needn't be the next lowest)": [{"r²SCAN+rVV10_energy_above_this_one_eV_a_cell": 0.13, "added_atoms": "4 H bonded to 1 O; 3 F bonded to 1 Al; 1 F bonded to 2 Al. Broken bonds of the surface's own: 3."}, {"r²SCAN+rVV10_energy_above_this_one_eV_a_cell": 1.86, "added_atoms": "4 H bonded to 1 O; 3 F bonded to 1 Al; 1 F bonded to 2 Al. Broken bonds of the surface's own: 0. New ones: 1."}]}, "structure": {"about": "Relaxed in r²SCAN+rVV10, in Cartesian Å, and without its 35 deepest atoms.", "cell": [[10.363, 0.0, 0.0], [-0.074, 10.699, 0.0], [0.0, 0.0, 31.0]], "added": ["F 4.75 2.88 13.26", "F 9.84 2.61 13.19", "F 5.05 7.03 13.15", "H 5.18 1.13 13.11", "F 6.82 2.54 11.60", "H 0.01 9.97 10.79", "H 6.86 2.60 9.90", "H 5.99 5.15 8.89"], "others": ["H 6.82 8.31 13.47", "O 7.50 8.92 13.15", "H 9.04 0.51 12.98", "H 9.05 4.85 12.70", "O 5.41 0.31 12.64", "H 0.82 1.97 12.46", "O 8.31 0.80 12.42", "Al 6.90 10.31 12.33", "H 8.45 7.69 12.29", "O 8.29 4.43 12.27", "H 0.65 7.94 12.08", "Al 8.57 2.64 12.00", "H 1.93 0.91 11.92", "O 8.82 6.90 11.83", "O 1.27 1.57 11.68", "Al 4.90 3.33 11.63", "Al 4.95 6.44 11.58", "O 5.80 4.88 11.43", "Al 7.51 5.69 11.17", "O 3.34 9.80 11.16", "O 0.79 8.21 11.16", "O 3.28 6.78 11.05", "O 3.29 4.00 11.02", "O 6.39 7.13 10.81", "Al 4.77 0.11 10.78", "Al 2.56 8.38 10.70", "O 4.44 1.85 10.69", "O 6.30 9.92 10.68", "O 0.60 5.54 10.66", "O 9.47 2.75 10.46", "Al 2.34 5.32 10.37", "Al 9.81 7.06 10.25", "O 10.05 10.61 10.14", "Al 6.85 8.46 9.82", "Al 0.47 1.62 9.81", "Al 3.03 2.61 9.76", "Al 10.14 4.26 9.67", "O 8.58 5.60 9.66", "O 8.59 8.49 9.64", "O 1.32 3.27 9.42", "O 2.17 1.01 9.38", "O 6.92 2.79 8.96", "O 2.36 8.63 8.94", "Al 9.09 9.97 8.74", "O 4.51 10.55 8.67", "O 2.56 5.73 8.65", "H 5.07 2.99 8.64", "O 5.30 5.76 8.62", "O 4.16 3.31 8.54", "Al 2.75 10.35 8.53", "O 0.06 7.03 8.53", "O 7.56 0.06 8.30", "O 9.76 1.29 8.23", "O 6.18 8.37 8.17", "Al 1.76 7.19 8.06", "Al 8.01 1.79 8.03", "O 9.98 4.48 7.86", "Al 8.95 5.98 7.76", "Al 5.94 10.11 7.70", "Al 4.01 4.95 7.60", "O 9.97 9.60 7.25", "Al 5.88 6.84 7.18", "O 7.27 5.50 7.12", "O 1.94 10.63 6.96", "Al 0.95 4.02 6.78", "Al 0.23 0.58 6.74", "O 4.10 6.63 6.67", "O 2.73 4.05 6.62", "O 7.60 2.53 6.50", "O 9.01 7.10 6.36", "O 1.59 7.61 6.33", "O 0.80 2.33 6.24", "O 5.13 4.17 6.17", "Al 10.31 8.27 6.16", "Al 6.88 4.15 6.11", "O 5.97 10.43 5.97"]}, "run_times": ["r²SCAN+rVV10 relaxation of the starting surface in our DFT code, with other functionals' single points, 2 runs (111 atoms): 386 to 789 s each on 16 vCPUs (AMD EPYC, Intel Xeon).", "r²SCAN+rVV10 relaxations of a gas in our DFT code, with other functionals' single points, 3 runs (2 to 4 atoms): 85 to 1,851 s each on 8 vCPUs (AMD EPYC).", "r²SCAN+rVV10 relaxations with the treatment undone, in our DFT code (111 atoms): 96 s on 16 vCPUs (AMD EPYC).", "HSE06 single points in our DFT code, from r²SCAN+rVV10's states (111 atoms): 566 s on 32 vCPUs (Intel Xeon).", "basin hopping on the learned potentials PET-MAD-XS and PET-MAD-S (1.6), 3 runs (119 atoms): 1,554 to 2,479 s each on 16 vCPUs (AMD EPYC, Intel Xeon).", "random changes to structures, with no calculation, 2 runs: 7 to 8 s each on 4 vCPUs (AMD EPYC, Intel Xeon).", "relaxations with a learned potential, and not DFT, 4 runs (119 atoms): 2 to 36 s each on one shared H100.", "r²SCAN+rVV10 relaxations of a coverage's candidates in our DFT code, with other functionals' single points, 2 runs (119 atoms): 777 to 2,344 s each on 16 vCPUs (Intel Xeon).", "r²SCAN+rVV10 relaxations of the surfaces that products leave behind, in our DFT code, with other functionals' single points (115 atoms): 752 s on 16 vCPUs (AMD EPYC).", "HSE06 single points in our DFT code, from r²SCAN+rVV10's states (119 atoms): 67 s on one H100."]}